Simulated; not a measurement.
{"material": "amorphous Ti₀.₉Tb₀.₁O₁.₉₅ on 4H-SiC", "family": "amorphous insulators on GaN and silicon carbide", "design": {"channel": "4H-SiC", "host": "Ti", "guest": "Tb", "share": 0.1, "nitrogen": 0}, "what": "one periodic stack of amorphous Ti₀.₉Tb₀.₁O₁.₉₅ and 4H-SiC(0001), with two interfaces", "formula": "Tb4Ti31C120H24O80Si120", "method": "Quenched from the melt with the learned potential PET-MAD, and partly relaxed in r²SCAN (our DFT code) with the channel's inner planes held. The barriers use this stack's line-up, HSE06 edges for the channel, and dielectric-dependent PBE0 edges for the vibrating glass. The channel is two mirrored halves, whose backs are capped with hydrogen and face each other across a gap.", "check_against_measurements": {"summary": "Barriers for holes were compared with 18 photoemission values from three groups, mostly of simple oxides on GaN. A change of insulator within one group's values was 0.63 eV off, against 1.03 eV for predicting no change, but among the metal oxides alone it was hardly better than predicting no change. Barriers for electrons failed the same check (1.6 eV off, no better than no change), and oxynitrides, the interface's own dipole and the other properties are unchecked.", "properties": {"barrier for holes": {"bar": "missed, with an error in a change of 0.63 eV, where 0.5 was allowed and predicting no change gives 1.03", "least_change_taken_as_resolved": "0.65 eV"}}, "failed": {"barrier for electrons": "an error in a change of 1.63 eV, against a bar of 0.50 and 1.60 for predicting no change"}}, "known_limit": "Against 12 measured cases on GaN and SiC, ten of this method's conduction edges were within about 0.8 eV, as often high as low. MgO's was about 3 eV too low, and that of an oxide of Al and Ti 1.5 eV too high. So a change in the barrier for electrons between insulators was no better than predicting none. Where our DFT code holds a lanthanide's 4f shell in the core, it uses pslibrary's PAW files with an added f projector. That projector was set by agreement with VASP, so a repeat in VASP isn't wholly independent.", "caveats": ["The learned potential treated Tb as Y. DFT has Tb with its 4f shell in the core, so the edges leave out any 4f levels.", "By our own rule, a cell is partly crystallised if its cations' strongest Bragg peak is over half a perfect crystal's. Glassy ones have 0.15 to 0.4 of it, and some lie between.", "The hybrid's gaps of these glasses can miss those of real films by about 2 eV either way. Silica's is 9.9 eV against a measured 8.9 (Afanas'ev and Stesmans, 2000), and MgO's barriers on GaN are 2.3 eV for holes and 0.1 for electrons, against a measured 1.2 and 2.8 (Supardan and colleagues, 2019)."], "quench_ps": 13.8, "partly_crystallised": false, "strongest_bragg_peak_of_the_cations": 0.303, "barriers_ev": {"electrons": -0.371, "holes": 1.937}, "r2scan_gap_at_one_k_point_ev": 1.853, "largest_force_left_ev_angstrom": 0.119, "structure_from_learned_potential": {"lattice_angstrom": [[9.228, 5.328, 0.0], [-9.228, 5.328, 0.0], [0.0, 0.0, 45.276]], "sites_fractional": [["Si", 0.9967, 0.5034, 0.6055], ["Si", 0.1643, 0.839, 0.6066], ["Si", 0.998, 0.0018, 0.6062], ["Si", 0.1642, 0.3382, 0.6061], ["Si", 0.3337, 0.6713, 0.6044], ["Si", 0.3297, 0.1688, 0.6044], ["Si", 0.4987, 0.5079, 0.6054], ["Si", 0.6677, 0.8375, 0.6048], ["Si", 0.4982, 0.0042, 0.6048], ["Si", 0.6653, 0.3351, 0.605], ["Si", 0.8328, 0.671, 0.6062], ["Si", 0.8306, 0.1724, 0.6044], ["C", 0.1648, 0.6713, 0.5926], ["C", 0.3306, 0.002, 0.5912], ["C", 0.1631, 0.1699, 0.5918], ["C", 0.3304, 0.5023, 0.591], ["C", 0.5013, 0.8382, 0.5911], ["C", 0.4981, 0.3374, 0.5926], ["C", 0.6677, 0.6707, 0.5911], ["C", 0.8338, 0.0048, 0.592], ["C", 0.6634, 0.1689, 0.5904], ["C", 0.8312, 0.5037, 0.5915], ["C", 0.9988, 0.8365, 0.5915], ["C", 0.9993, 0.3384, 0.5913], ["Si", 0.166, 0.6675, 0.5502], ["Si", 0.3325, 0.9999, 0.5497], ["Si", 0.1656, 0.1671, 0.5499], ["Si", 0.3325, 0.5, 0.5497], ["Si", 0.5005, 0.8343, 0.5496], ["Si", 0.4997, 0.3342, 0.5501], ["Si", 0.6671, 0.6673, 0.5497], ["Si", 0.8336, 0.0006, 0.5499], ["Si", 0.666, 0.1669, 0.5493], ["Si", 0.833, 0.5008, 0.5499], ["Si", 0.9998, 0.8338, 0.55], ["Si", 0.0002, 0.3345, 0.5498], ["C", 0.1667, 0.5, 0.5359], ["C", 0.3333, 0.8333, 0.5359], ["C", 0.1667, 1.0, 0.5359], ["C", 0.3333, 0.3333, 0.5359], ["C", 0.5, 0.6667, 0.5359], ["C", 0.5, 0.1667, 0.5359], ["C", 0.6667, 0.5, 0.5359], ["C", 0.8333, 0.8333, 0.5359], ["C", 0.6667, 1.0, 0.5359], ["C", 0.8333, 0.3333, 0.5359], ["C", 0.0, 0.6667, 0.5359], ["C", 0.0, 0.1667, 0.5359], ["Si", 0.1667, 0.5, 0.494], ["Si", 0.3333, 0.8333, 0.494], ["Si", 0.1667, 1.0, 0.494], ["Si", 0.3333, 0.3333, 0.494], ["Si", 0.5, 0.6667, 0.494], ["Si", 0.5, 0.1667, 0.494], ["Si", 0.6667, 0.5, 0.494], ["Si", 0.8333, 0.8333, 0.494], ["Si", 0.6667, 1.0, 0.494], ["Si", 0.8333, 0.3333, 0.494], ["Si", 0.0, 0.6667, 0.494], ["Si", 0.0, 0.1667, 0.494], ["C", 0.1667, 0.6667, 0.4801], ["C", 0.3333, 0.0, 0.4801], ["C", 0.1667, 0.1667, 0.4801], ["C", 0.3333, 0.5, 0.4801], ["C", 0.5, 0.8333, 0.4801], ["C", 0.5, 0.3333, 0.4801], ["C", 0.6667, 0.6667, 0.4801], ["C", 0.8333, 0.0, 0.4801], ["C", 0.6667, 0.1667, 0.4801], ["C", 0.8333, 0.5, 0.4801], ["C", 0.0, 0.8333, 0.4801], ["C", 0.0, 0.3333, 0.4801], ["Si", 0.1667, 0.6667, 0.4384], ["Si", 0.3333, 0.0, 0.4384], ["Si", 0.1667, 0.1667, 0.4384], ["Si", 0.3333, 0.5, 0.4384], ["Si", 0.5, 0.8333, 0.4384], ["Si", 0.5, 0.3333, 0.4384], ["Si", 0.6667, 0.6667, 0.4384], ["Si", 0.8333, 0.0, 0.4384], ["Si", 0.6667, 0.1667, 0.4384], ["Si", 0.8333, 0.5, 0.4384], ["Si", 0.0, 0.8333, 0.4384], ["Si", 0.0, 0.3333, 0.4384], ["C", 1.0, 0.5, 0.4246], ["C", 0.1667, 0.8333, 0.4246], ["C", 0.0, 0.0, 0.4246], ["C", 0.1667, 0.3333, 0.4246], ["C", 0.3333, 0.6667, 0.4246], ["C", 0.3333, 0.1667, 0.4246], ["C", 0.5, 0.5, 0.4246], ["C", 0.6667, 0.8333, 0.4246], ["C", 0.5, 1.0, 0.4246], ["C", 0.6667, 0.3333, 0.4246], ["C", 0.8333, 0.6667, 0.4246], ["C", 0.8333, 0.1667, 0.4246], ["Si", 1.0, 0.5, 0.3828], ["Si", 0.1667, 0.8333, 0.3828], ["Si", 0.0, 0.0, 0.3828], ["Si", 0.1667, 0.3333, 0.3828], ["Si", 0.3333, 0.6667, 0.3828], ["Si", 0.3333, 0.1667, 0.3828], ["Si", 0.5, 0.5, 0.3828], ["Si", 0.6667, 0.8333, 0.3828], ["Si", 0.5, 1.0, 0.3828], ["Si", 0.6667, 0.3333, 0.3828], ["Si", 0.8333, 0.6667, 0.3828], ["Si", 0.8333, 0.1667, 0.3828], ["C", 0.1667, 0.6667, 0.3689], ["C", 0.3333, 0.0, 0.3689], ["C", 0.1667, 0.1667, 0.3689], ["C", 0.3333, 0.5, 0.3689], ["C", 0.5, 0.8333, 0.3689], ["C", 0.5, 0.3333, 0.3689], ["C", 0.6667, 0.6667, 0.3689], ["C", 0.8333, 0.0, 0.3689], ["C", 0.6667, 0.1667, 0.3689], ["C", 0.8333, 0.5, 0.3689], ["C", 0.0, 0.8333, 0.3689], ["C", 0.0, 0.3333, 0.3689], ["H", 0.1667, 0.6667, 0.3453], ["H", 0.3333, 0.0, 0.3453], ["H", 0.1667, 0.1667, 0.3453], ["H", 0.3333, 0.5, 0.3453], ["H", 0.5, 0.8333, 0.3453], ["H", 0.5, 0.3333, 0.3453], ["H", 0.6667, 0.6667, 0.3453], ["H", 0.8333, 0.0, 0.3453], ["H", 0.6667, 0.1667, 0.3453], ["H", 0.8333, 0.5, 0.3453], ["H", 0.0, 0.8333, 0.3453], ["H", 0.0, 0.3333, 0.3453], ["Si", 0.0005, 0.5023, 0.0013], ["Si", 0.1663, 0.8325, 0.9989], ["Si", 0.0014, 0.9997, 0.9988], ["Si", 0.164, 0.3338, 0.9999], ["Si", 0.3297, 0.668, 0.9989], ["Si", 0.336, 0.1702, 0.0008], ["Si", 0.5021, 0.5043, 1.0], ["Si", 0.6679, 0.8357, 0.9985], ["Si", 0.5013, 0.0065, 0.9994], ["Si", 0.6687, 0.3366, 0.9999], ["Si", 0.8338, 0.6669, 0.001], ["Si", 0.8387, 0.1695, 0.9996], ["C", 0.1673, 0.669, 0.0143], ["C", 0.3331, 0.0011, 0.0133], ["C", 0.1674, 0.1682, 0.0135], ["C", 0.3336, 0.5022, 0.0127], ["C", 0.4992, 0.8362, 0.0123], ["C", 0.5024, 0.3375, 0.0141], ["C", 0.6671, 0.6693, 0.0138], ["C", 0.8348, 0.0007, 0.0131], ["C", 0.6692, 0.1696, 0.013], ["C", 0.833, 0.5003, 0.0144], ["C", 0.0012, 0.8336, 0.0136], ["C", 0.0011, 0.3358, 0.0146], ["Si", 0.1671, 0.6674, 0.0557], ["Si", 0.3331, 0.9997, 0.0554], ["Si", 0.1665, 0.1667, 0.0553], ["Si", 0.3334, 0.5005, 0.0551], ["Si", 0.4997, 0.834, 0.0548], ["Si", 0.5006, 0.3344, 0.0557], ["Si", 0.6667, 0.6673, 0.0555], ["Si", 0.8335, 0.9999, 0.055], ["Si", 0.6671, 0.1671, 0.0553], ["Si", 0.833, 0.4998, 0.0559], ["Si", 0.0004, 0.8335, 0.0553], ["Si", 0.0002, 0.3335, 0.0558], ["C", 0.1667, 0.5, 0.0694], ["C", 0.3333, 0.8333, 0.0694], ["C", 0.1667, 1.0, 0.0694], ["C", 0.3333, 0.3333, 0.0694], ["C", 0.5, 0.6667, 0.0694], ["C", 0.5, 0.1667, 0.0694], ["C", 0.6667, 0.5, 0.0694], ["C", 0.8333, 0.8333, 0.0694], ["C", 0.6667, 1.0, 0.0694], ["C", 0.8333, 0.3333, 0.0694], ["C", 0.0, 0.6667, 0.0694], ["C", 0.0, 0.1667, 0.0694], ["Si", 0.1667, 0.5, 0.1112], ["Si", 0.3333, 0.8333, 0.1112], ["Si", 0.1667, 1.0, 0.1112], ["Si", 0.3333, 0.3333, 0.1112], ["Si", 0.5, 0.6667, 0.1112], ["Si", 0.5, 0.1667, 0.1112], ["Si", 0.6667, 0.5, 0.1112], ["Si", 0.8333, 0.8333, 0.1112], ["Si", 0.6667, 1.0, 0.1112], ["Si", 0.8333, 0.3333, 0.1112], ["Si", 0.0, 0.6667, 0.1112], ["Si", 0.0, 0.1667, 0.1112], ["C", 0.1667, 0.6667, 0.1252], ["C", 0.3333, 0.0, 0.1252], ["C", 0.1667, 0.1667, 0.1252], ["C", 0.3333, 0.5, 0.1252], ["C", 0.5, 0.8333, 0.1252], ["C", 0.5, 0.3333, 0.1252], ["C", 0.6667, 0.6667, 0.1252], ["C", 0.8333, 0.0, 0.1252], ["C", 0.6667, 0.1667, 0.1252], ["C", 0.8333, 0.5, 0.1252], ["C", 0.0, 0.8333, 0.1252], ["C", 0.0, 0.3333, 0.1252], ["Si", 0.1667, 0.6667, 0.1668], ["Si", 0.3333, 0.0, 0.1668], ["Si", 0.1667, 0.1667, 0.1668], ["Si", 0.3333, 0.5, 0.1668], ["Si", 0.5, 0.8333, 0.1668], ["Si", 0.5, 0.3333, 0.1668], ["Si", 0.6667, 0.6667, 0.1668], ["Si", 0.8333, 0.0, 0.1668], ["Si", 0.6667, 0.1667, 0.1668], ["Si", 0.8333, 0.5, 0.1668], ["Si", 0.0, 0.8333, 0.1668], ["Si", 0.0, 0.3333, 0.1668], ["C", 1.0, 0.5, 0.1806], ["C", 0.1667, 0.8333, 0.1806], ["C", 0.0, 0.0, 0.1806], ["C", 0.1667, 0.3333, 0.1806], ["C", 0.3333, 0.6667, 0.1806], ["C", 0.3333, 0.1667, 0.1806], ["C", 0.5, 0.5, 0.1806], ["C", 0.6667, 0.8333, 0.1806], ["C", 0.5, 1.0, 0.1806], ["C", 0.6667, 0.3333, 0.1806], ["C", 0.8333, 0.6667, 0.1806], ["C", 0.8333, 0.1667, 0.1806], ["Si", 1.0, 0.5, 0.2224], ["Si", 0.1667, 0.8333, 0.2224], ["Si", 0.0, 0.0, 0.2224], ["Si", 0.1667, 0.3333, 0.2224], ["Si", 0.3333, 0.6667, 0.2224], ["Si", 0.3333, 0.1667, 0.2224], ["Si", 0.5, 0.5, 0.2224], ["Si", 0.6667, 0.8333, 0.2224], ["Si", 0.5, 1.0, 0.2224], ["Si", 0.6667, 0.3333, 0.2224], ["Si", 0.8333, 0.6667, 0.2224], ["Si", 0.8333, 0.1667, 0.2224], ["C", 0.1667, 0.6667, 0.2364], ["C", 0.3333, 0.0, 0.2364], ["C", 0.1667, 0.1667, 0.2364], ["C", 0.3333, 0.5, 0.2364], ["C", 0.5, 0.8333, 0.2364], ["C", 0.5, 0.3333, 0.2364], ["C", 0.6667, 0.6667, 0.2364], ["C", 0.8333, 0.0, 0.2364], ["C", 0.6667, 0.1667, 0.2364], ["C", 0.8333, 0.5, 0.2364], ["C", 0.0, 0.8333, 0.2364], ["C", 0.0, 0.3333, 0.2364], ["H", 0.1667, 0.6667, 0.26], ["H", 0.3333, 0.0, 0.26], ["H", 0.1667, 0.1667, 0.26], ["H", 0.3333, 0.5, 0.26], ["H", 0.5, 0.8333, 0.26], ["H", 0.5, 0.3333, 0.26], ["H", 0.6667, 0.6667, 0.26], ["H", 0.8333, 0.0, 0.26], ["H", 0.6667, 0.1667, 0.26], ["H", 0.8333, 0.5, 0.26], ["H", 0.0, 0.8333, 0.26], ["H", 0.0, 0.3333, 0.26], ["O", 0.019, 0.6825, 0.9122], ["O", 0.8575, 0.6913, 0.7593], ["O", 0.2232, 0.4935, 0.7895], ["Ti", 0.7646, 0.1636, 0.777], ["Tb", 0.5034, 0.8466, 0.9364], ["Ti", 0.7053, 0.0916, 0.8808], ["O", 0.8305, 0.9803, 0.6965], ["O", 0.2937, 0.6301, 0.8488], ["Ti", 0.0889, 0.9478, 0.8333], ["O", 0.3424, 0.5227, 0.6875], ["O", 0.6661, 0.154, 0.6912], ["O", 0.9741, 0.8076, 0.8616], ["Ti", 0.7956, 0.1097, 0.7135], ["Ti", 0.8809, 0.1183, 0.8305], ["O", 0.7272, 0.0164, 0.8027], ["O", 0.3171, 0.67, 0.9623], ["O", 0.1919, 0.2419, 0.7678], ["Ti", 0.3875, 0.1117, 0.8737], ["O", 0.0162, 0.5267, 0.7608], ["O", 0.3518, 0.1788, 0.9647], ["O", 0.3567, 0.6905, 0.7405], ["O", 0.6825, 0.2566, 0.7932], ["O", 0.2696, 0.0768, 0.8094], ["O", 0.6571, 0.8303, 0.9629], ["Ti", 0.144, 0.3347, 0.6826], ["O", 0.0719, 0.998, 0.7393], ["O", 0.9921, 0.0326, 0.8215], ["Tb", 0.0907, 0.9213, 0.9294], ["Ti", 0.3904, 0.5266, 0.7275], ["Ti", 0.8794, 0.639, 0.8825], ["O", 0.6757, 0.3306, 0.6409], ["O", 0.9975, 0.991, 0.6428], ["O", 0.6474, 0.6989, 0.6886], ["O", 0.3508, 0.6826, 0.6398], ["O", 0.1568, 0.3313, 0.9637], ["O", 0.8591, 0.1802, 0.9641], ["Ti", 0.9863, 0.2637, 0.9322], ["Ti", 0.4847, 0.6717, 0.6641], ["Ti", 0.8056, 0.8287, 0.6718], ["O", 0.0833, 0.8157, 0.803], ["O", 0.6612, 0.3409, 0.963], ["O", 0.011, 0.9943, 0.9632], ["Ti", 0.9657, 0.6147, 0.7916], ["O", 0.5547, 0.8824, 0.8865], ["Tb", 0.5418, 0.8149, 0.7736], ["O", 0.2958, 0.747, 0.9091], ["O", 0.1602, 0.8026, 0.7476], ["O", 0.3071, 0.0346, 0.6947], ["O", 0.8203, 0.6492, 0.965], ["O", 0.9649, 0.8053, 0.6916], ["O", 0.4787, 0.8471, 0.6869], ["O", 0.4898, 0.0124, 0.6407], ["Ti", 0.1548, 0.4744, 0.8278], ["O", 0.3927, 0.8881, 0.7899], ["O", 0.7392, 0.6301, 0.908], ["O", 0.1709, 0.4323, 0.7286], ["Ti", 0.1285, 0.6181, 0.9353], ["O", 0.7983, 0.4759, 0.8618], ["O", 0.6613, 0.0198, 0.7455], ["O", 0.0344, 0.547, 0.8206], ["O", 0.4981, 0.4062, 0.7896], ["O", 0.8433, 0.6825, 0.6425], ["Ti", 0.2715, 0.9416, 0.7806], ["O", 0.26, 0.3345, 0.8298], ["Ti", 0.4733, 0.0012, 0.6803], ["O", 0.8362, 0.4824, 0.6877], ["Ti", 0.6922, 0.3398, 0.8315], ["Ti", 0.4985, 0.1791, 0.9359], ["O", 0.3097, 0.0989, 0.9141], ["O", 0.8258, 0.1901, 0.6395], ["O", 0.3242, 0.3921, 0.8873], ["O", 0.3079, 0.1515, 0.6404], ["Ti", 0.8049, 0.3147, 0.6656], ["Ti", 0.166, 0.6283, 0.7334], ["O", 0.5357, 0.3518, 0.9192], ["O", 0.5115, 0.2558, 0.8479], ["O", 0.5387, 0.1112, 0.9006], ["O", 0.499, 0.5353, 0.6405], ["Ti", 0.3665, 0.7891, 0.8722], ["O", 0.5087, 0.5056, 0.9625], ["O", 0.3584, 0.1028, 0.7544], ["O", 0.7392, 0.2014, 0.847], ["O", 0.1184, 0.6557, 0.6968], ["O", 0.823, 0.1996, 0.9092], ["O", 0.0928, 0.4542, 0.9176], ["O", 0.6429, 0.7155, 0.8015], ["O", 0.5049, 0.0251, 0.9622], ["Ti", 0.2646, 0.1531, 0.729], ["O", 0.1649, 0.8243, 0.9624], ["O", 0.1565, 0.8512, 0.6433], ["O", 0.3803, 0.35, 0.7259], ["O", 0.7783, 0.5264, 0.8053], ["O", 0.8195, 0.0251, 0.8652], ["Ti", 0.6708, 0.5202, 0.9412], ["O", 0.5597, 0.6285, 0.7487], ["Ti", 0.0918, 0.3422, 0.7663], ["Ti", 0.1753, 0.0244, 0.6652], ["Ti", 0.1736, 0.259, 0.8698], ["O", 0.6721, 0.8326, 0.6412], ["O", 0.9539, 0.2683, 0.7983], ["Ti", 0.659, 0.5905, 0.7809], ["O", 0.1584, 0.173, 0.6901], ["O", 0.0384, 0.3047, 0.853], ["O", 0.9545, 0.2849, 0.6886], ["O", 0.0827, 0.1854, 0.9112], ["O", 0.9077, 0.2283, 0.7446], ["O", 0.0048, 0.5116, 0.9655], ["O", 0.9819, 0.5034, 0.6419], ["Tb", 0.3126, 0.3244, 0.9324], ["Ti", 0.9724, 0.6375, 0.671], ["O", 0.2012, 0.0942, 0.8641], ["Ti", 0.9984, 0.8131, 0.7337], ["Ti", 0.32, 0.2703, 0.7996], ["O", 0.3329, 0.9346, 0.8587], ["O", 0.1587, 0.3414, 0.6424]]}, "structure_after_r2scan": {"lattice_angstrom": [[9.228, 5.328, 0.0], [-9.228, 5.328, 0.0], [0.0, 0.0, 45.276]], "sites_fractional": [["Si", 0.9967, 0.498, 0.6055], ["Si", 0.164, 0.8339, 0.6066], ["Si", 0.9989, 0.9972, 0.6062], ["Si", 0.164, 0.3324, 0.6063], ["Si", 0.3308, 0.6654, 0.6037], ["Si", 0.3301, 0.1648, 0.6041], ["Si", 0.4972, 0.5023, 0.6048], ["Si", 0.667, 0.8305, 0.6058], ["Si", 0.4981, 0.9992, 0.6046], ["Si", 0.6652, 0.3295, 0.6053], ["Si", 0.8316, 0.6649, 0.6061], ["Si", 0.8305, 0.1664, 0.604], ["C", 0.1634, 0.6667, 0.5923], ["C", 0.3309, 0.9981, 0.5914], ["C", 0.1635, 0.1657, 0.5918], ["C", 0.3292, 0.4976, 0.5908], ["C", 0.5009, 0.833, 0.5916], ["C", 0.4986, 0.3332, 0.5927], ["C", 0.6671, 0.6658, 0.5913], ["C", 0.8328, 0.9987, 0.5925], ["C", 0.6635, 0.1643, 0.5904], ["C", 0.8309, 0.4986, 0.5918], ["C", 0.9979, 0.8315, 0.5918], ["C", 0.9992, 0.3336, 0.5915], ["Si", 0.1655, 0.6667, 0.55], ["Si", 0.3325, 0.9992, 0.5497], ["Si", 0.1656, 0.1664, 0.5499], ["Si", 0.3321, 0.499, 0.5496], ["Si", 0.5008, 0.8335, 0.5498], ["Si", 0.4999, 0.3334, 0.5501], ["Si", 0.6671, 0.6667, 0.5498], ["Si", 0.8333, 0.9993, 0.5501], ["Si", 0.6659, 0.1662, 0.5493], ["Si", 0.8328, 0.4999, 0.5499], ["Si", 0.9996, 0.8329, 0.55], ["Si", 0.0003, 0.3338, 0.5498], ["C", 0.1667, 0.5, 0.5359], ["C", 0.3333, 0.8333, 0.5359], ["C", 0.1667, 1.0, 0.5359], ["C", 0.3333, 0.3333, 0.5359], ["C", 0.5, 0.6667, 0.5359], ["C", 0.5, 0.1667, 0.5359], ["C", 0.6667, 0.5, 0.5359], ["C", 0.8333, 0.8333, 0.5359], ["C", 0.6667, 1.0, 0.5359], ["C", 0.8333, 0.3333, 0.5359], ["C", 0.0, 0.6667, 0.5359], ["C", 0.0, 0.1667, 0.5359], ["Si", 0.1667, 0.5, 0.494], ["Si", 0.3333, 0.8333, 0.494], ["Si", 0.1667, 1.0, 0.494], ["Si", 0.3333, 0.3333, 0.494], ["Si", 0.5, 0.6667, 0.494], ["Si", 0.5, 0.1667, 0.494], ["Si", 0.6667, 0.5, 0.494], ["Si", 0.8333, 0.8333, 0.494], ["Si", 0.6667, 1.0, 0.494], ["Si", 0.8333, 0.3333, 0.494], ["Si", 0.0, 0.6667, 0.494], ["Si", 0.0, 0.1667, 0.494], ["C", 0.1667, 0.6667, 0.4801], ["C", 0.3333, 0.0, 0.4801], ["C", 0.1667, 0.1667, 0.4801], ["C", 0.3333, 0.5, 0.4801], ["C", 0.5, 0.8333, 0.4801], ["C", 0.5, 0.3333, 0.4801], ["C", 0.6667, 0.6667, 0.4801], ["C", 0.8333, 0.0, 0.4801], ["C", 0.6667, 0.1667, 0.4801], ["C", 0.8333, 0.5, 0.4801], ["C", 0.0, 0.8333, 0.4801], ["C", 0.0, 0.3333, 0.4801], ["Si", 0.1667, 0.6667, 0.4384], ["Si", 0.3333, 0.0, 0.4384], ["Si", 0.1667, 0.1667, 0.4384], ["Si", 0.3333, 0.5, 0.4384], ["Si", 0.5, 0.8333, 0.4384], ["Si", 0.5, 0.3333, 0.4384], ["Si", 0.6667, 0.6667, 0.4384], ["Si", 0.8333, 0.0, 0.4384], ["Si", 0.6667, 0.1667, 0.4384], ["Si", 0.8333, 0.5, 0.4384], ["Si", 0.0, 0.8333, 0.4384], ["Si", 0.0, 0.3333, 0.4384], ["C", 1.0, 0.5, 0.4246], ["C", 0.1667, 0.8333, 0.4246], ["C", 0.0, 0.0, 0.4246], ["C", 0.1667, 0.3333, 0.4246], ["C", 0.3333, 0.6667, 0.4246], ["C", 0.3333, 0.1667, 0.4246], ["C", 0.5, 0.5, 0.4246], ["C", 0.6667, 0.8333, 0.4246], ["C", 0.5, 1.0, 0.4246], ["C", 0.6667, 0.3333, 0.4246], ["C", 0.8333, 0.6667, 0.4246], ["C", 0.8333, 0.1667, 0.4246], ["Si", 1.0, 0.5, 0.3828], ["Si", 0.1667, 0.8333, 0.3828], ["Si", 0.0, 0.0, 0.3828], ["Si", 0.1667, 0.3333, 0.3828], ["Si", 0.3333, 0.6667, 0.3828], ["Si", 0.3333, 0.1667, 0.3828], ["Si", 0.5, 0.5, 0.3828], ["Si", 0.6667, 0.8333, 0.3828], ["Si", 0.5, 1.0, 0.3828], ["Si", 0.6667, 0.3333, 0.3828], ["Si", 0.8333, 0.6667, 0.3828], ["Si", 0.8333, 0.1667, 0.3828], ["C", 0.1667, 0.6667, 0.3689], ["C", 0.3333, 0.0, 0.3689], ["C", 0.1667, 0.1667, 0.3689], ["C", 0.3333, 0.5, 0.3689], ["C", 0.5, 0.8333, 0.3689], ["C", 0.5, 0.3333, 0.3689], ["C", 0.6667, 0.6667, 0.3689], ["C", 0.8333, 0.0, 0.3689], ["C", 0.6667, 0.1667, 0.3689], ["C", 0.8333, 0.5, 0.3689], ["C", 0.0, 0.8333, 0.3689], ["C", 0.0, 0.3333, 0.3689], ["H", 0.1667, 0.6667, 0.3453], ["H", 0.3333, 0.0, 0.3453], ["H", 0.1667, 0.1667, 0.3453], ["H", 0.3333, 0.5, 0.3453], ["H", 0.5, 0.8333, 0.3453], ["H", 0.5, 0.3333, 0.3453], ["H", 0.6667, 0.6667, 0.3453], ["H", 0.8333, 0.0, 0.3453], ["H", 0.6667, 0.1667, 0.3453], ["H", 0.8333, 0.5, 0.3453], ["H", 0.0, 0.8333, 0.3453], ["H", 0.0, 0.3333, 0.3453], ["Si", 0.0029, 0.5016, 0.0012], ["Si", 0.1674, 0.8345, 0.9992], ["Si", 1.0, 0.0013, 0.9986], ["Si", 0.167, 0.3307, 0.0006], ["Si", 0.3293, 0.6655, 0.9989], ["Si", 0.3364, 0.167, 0.0], ["Si", 0.5052, 0.5025, 0.9997], ["Si", 0.6667, 0.8333, 0.9988], ["Si", 0.5015, 0.0026, 0.0005], ["Si", 0.6703, 0.334, 0.0007], ["Si", 0.8345, 0.6658, 0.0008], ["Si", 0.8386, 0.1692, 0.0008], ["C", 0.1679, 0.6689, 0.0141], ["C", 0.3347, 0.0008, 0.0138], ["C", 0.1683, 0.1651, 0.0137], ["C", 0.3358, 0.5007, 0.0124], ["C", 0.4986, 0.833, 0.0128], ["C", 0.5027, 0.3348, 0.0137], ["C", 0.6683, 0.6682, 0.0137], ["C", 0.8337, 0.9995, 0.0134], ["C", 0.6696, 0.1676, 0.0137], ["C", 0.8352, 0.4997, 0.0144], ["C", 0.0004, 0.8347, 0.013], ["C", 0.0035, 0.3353, 0.0147], ["Si", 0.1672, 0.6674, 0.0555], ["Si", 0.3332, 0.9998, 0.0555], ["Si", 0.1667, 0.1658, 0.0554], ["Si", 0.3339, 0.5003, 0.0551], ["Si", 0.4993, 0.833, 0.055], ["Si", 0.5003, 0.3337, 0.0555], ["Si", 0.6668, 0.667, 0.0554], ["Si", 0.8334, 0.9995, 0.0552], ["Si", 0.6672, 0.1668, 0.0556], ["Si", 0.8336, 0.4998, 0.0559], ["Si", 1.0, 0.8338, 0.0551], ["Si", 0.0007, 0.3336, 0.0559], ["C", 0.1667, 0.5, 0.0694], ["C", 0.3333, 0.8333, 0.0694], ["C", 0.1667, 1.0, 0.0694], ["C", 0.3333, 0.3333, 0.0694], ["C", 0.5, 0.6667, 0.0694], ["C", 0.5, 0.1667, 0.0694], ["C", 0.6667, 0.5, 0.0694], ["C", 0.8333, 0.8333, 0.0694], ["C", 0.6667, 1.0, 0.0694], ["C", 0.8333, 0.3333, 0.0694], ["C", 0.0, 0.6667, 0.0694], ["C", 0.0, 0.1667, 0.0694], ["Si", 0.1667, 0.5, 0.1112], ["Si", 0.3333, 0.8333, 0.1112], ["Si", 0.1667, 1.0, 0.1112], ["Si", 0.3333, 0.3333, 0.1112], ["Si", 0.5, 0.6667, 0.1112], ["Si", 0.5, 0.1667, 0.1112], ["Si", 0.6667, 0.5, 0.1112], ["Si", 0.8333, 0.8333, 0.1112], ["Si", 0.6667, 1.0, 0.1112], ["Si", 0.8333, 0.3333, 0.1112], ["Si", 0.0, 0.6667, 0.1112], ["Si", 0.0, 0.1667, 0.1112], ["C", 0.1667, 0.6667, 0.1252], ["C", 0.3333, 0.0, 0.1252], ["C", 0.1667, 0.1667, 0.1252], ["C", 0.3333, 0.5, 0.1252], ["C", 0.5, 0.8333, 0.1252], ["C", 0.5, 0.3333, 0.1252], ["C", 0.6667, 0.6667, 0.1252], ["C", 0.8333, 0.0, 0.1252], ["C", 0.6667, 0.1667, 0.1252], ["C", 0.8333, 0.5, 0.1252], ["C", 0.0, 0.8333, 0.1252], ["C", 0.0, 0.3333, 0.1252], ["Si", 0.1667, 0.6667, 0.1668], ["Si", 0.3333, 0.0, 0.1668], ["Si", 0.1667, 0.1667, 0.1668], ["Si", 0.3333, 0.5, 0.1668], ["Si", 0.5, 0.8333, 0.1668], ["Si", 0.5, 0.3333, 0.1668], ["Si", 0.6667, 0.6667, 0.1668], ["Si", 0.8333, 0.0, 0.1668], ["Si", 0.6667, 0.1667, 0.1668], ["Si", 0.8333, 0.5, 0.1668], ["Si", 0.0, 0.8333, 0.1668], ["Si", 0.0, 0.3333, 0.1668], ["C", 1.0, 0.5, 0.1806], ["C", 0.1667, 0.8333, 0.1806], ["C", 0.0, 0.0, 0.1806], ["C", 0.1667, 0.3333, 0.1806], ["C", 0.3333, 0.6667, 0.1806], ["C", 0.3333, 0.1667, 0.1806], ["C", 0.5, 0.5, 0.1806], ["C", 0.6667, 0.8333, 0.1806], ["C", 0.5, 1.0, 0.1806], ["C", 0.6667, 0.3333, 0.1806], ["C", 0.8333, 0.6667, 0.1806], ["C", 0.8333, 0.1667, 0.1806], ["Si", 1.0, 0.5, 0.2224], ["Si", 0.1667, 0.8333, 0.2224], ["Si", 0.0, 0.0, 0.2224], ["Si", 0.1667, 0.3333, 0.2224], ["Si", 0.3333, 0.6667, 0.2224], ["Si", 0.3333, 0.1667, 0.2224], ["Si", 0.5, 0.5, 0.2224], ["Si", 0.6667, 0.8333, 0.2224], ["Si", 0.5, 1.0, 0.2224], ["Si", 0.6667, 0.3333, 0.2224], ["Si", 0.8333, 0.6667, 0.2224], ["Si", 0.8333, 0.1667, 0.2224], ["C", 0.1667, 0.6667, 0.2364], ["C", 0.3333, 0.0, 0.2364], ["C", 0.1667, 0.1667, 0.2364], ["C", 0.3333, 0.5, 0.2364], ["C", 0.5, 0.8333, 0.2364], ["C", 0.5, 0.3333, 0.2364], ["C", 0.6667, 0.6667, 0.2364], ["C", 0.8333, 0.0, 0.2364], ["C", 0.6667, 0.1667, 0.2364], ["C", 0.8333, 0.5, 0.2364], ["C", 0.0, 0.8333, 0.2364], ["C", 0.0, 0.3333, 0.2364], ["H", 0.1667, 0.6667, 0.26], ["H", 0.3333, 0.0, 0.26], ["H", 0.1667, 0.1667, 0.26], ["H", 0.3333, 0.5, 0.26], ["H", 0.5, 0.8333, 0.26], ["H", 0.5, 0.3333, 0.26], ["H", 0.6667, 0.6667, 0.26], ["H", 0.8333, 0.0, 0.26], ["H", 0.6667, 0.1667, 0.26], ["H", 0.8333, 0.5, 0.26], ["H", 0.0, 0.8333, 0.26], ["H", 0.0, 0.3333, 0.26], ["O", 0.0395, 0.6438, 0.9114], ["O", 0.9068, 0.659, 0.7596], ["O", 0.2513, 0.4534, 0.7879], ["Ti", 0.7926, 0.1276, 0.7769], ["Tb", 0.5052, 0.8423, 0.9352], ["Ti", 0.7285, 0.0268, 0.88], ["O", 0.8272, 0.9498, 0.6955], ["O", 0.3182, 0.5814, 0.8453], ["Ti", 0.1259, 0.9124, 0.8341], ["O", 0.3388, 0.5058, 0.6866], ["O", 0.6703, 0.134, 0.6921], ["O", 0.0031, 0.7757, 0.8617], ["Ti", 0.8047, 0.0885, 0.7124], ["Ti", 0.9128, 0.0751, 0.8293], ["O", 0.759, 0.977, 0.8016], ["O", 0.3161, 0.6618, 0.9622], ["O", 0.2191, 0.2098, 0.7638], ["Ti", 0.416, 0.0637, 0.875], ["O", 0.0585, 0.4991, 0.7611], ["O", 0.349, 0.1715, 0.9634], ["O", 0.3936, 0.6453, 0.7396], ["O", 0.7179, 0.223, 0.7952], ["O", 0.3039, 0.0472, 0.809], ["O", 0.654, 0.8265, 0.9632], ["Ti", 0.1475, 0.3155, 0.6833], ["O", 0.1088, 0.9548, 0.7372], ["O", 0.0256, 0.9928, 0.821], ["Tb", 0.0958, 0.9232, 0.9291], ["Ti", 0.4696, 0.5265, 0.7211], ["Ti", 0.9025, 0.6065, 0.8827], ["O", 0.676, 0.3185, 0.6413], ["O", 0.0059, 0.9866, 0.6429], ["O", 0.6227, 0.6596, 0.6913], ["O", 0.3365, 0.669, 0.6395], ["O", 0.1642, 0.3187, 0.9645], ["O", 0.8604, 0.1824, 0.9652], ["Ti", 0.9862, 0.1917, 0.9366], ["Ti", 0.4657, 0.6542, 0.6629], ["Ti", 0.7905, 0.7904, 0.6732], ["O", 0.1267, 0.7813, 0.8049], ["O", 0.6685, 0.3349, 0.9638], ["O", 0.0033, 0.0117, 0.962], ["Ti", 0.0016, 0.5838, 0.7923], ["O", 0.5641, 0.8373, 0.8849], ["Tb", 0.575, 0.7793, 0.7735], ["O", 0.3047, 0.6727, 0.9067], ["O", 0.2102, 0.7739, 0.7496], ["O", 0.3206, 0.0236, 0.6937], ["O", 0.8216, 0.6457, 0.9647], ["O", 0.9455, 0.7687, 0.6928], ["O", 0.468, 0.8256, 0.6872], ["O", 0.4925, 0.0027, 0.6408], ["Ti", 0.177, 0.4217, 0.8253], ["O", 0.4349, 0.8655, 0.7904], ["O", 0.761, 0.5982, 0.9072], ["O", 0.1724, 0.399, 0.7258], ["Ti", 0.1289, 0.5612, 0.9333], ["O", 0.8304, 0.4395, 0.8631], ["O", 0.6798, 0.9903, 0.7457], ["O", 0.0562, 0.4961, 0.8201], ["O", 0.5284, 0.3724, 0.7893], ["O", 0.8371, 0.6688, 0.643], ["Ti", 0.3106, 0.9146, 0.7802], ["O", 0.2828, 0.289, 0.8278], ["Ti", 0.4764, 0.9879, 0.6801], ["O", 0.8317, 0.461, 0.6886], ["Ti", 0.7276, 0.2973, 0.8341], ["Ti", 0.5024, 0.1585, 0.936], ["O", 0.3288, 0.0491, 0.9145], ["O", 0.8251, 0.1762, 0.6395], ["O", 0.3371, 0.3732, 0.8854], ["O", 0.312, 0.1486, 0.6405], ["Ti", 0.8007, 0.2942, 0.6656], ["Ti", 0.1982, 0.598, 0.7327], ["O", 0.5367, 0.3303, 0.9193], ["O", 0.5462, 0.2076, 0.8499], ["O", 0.5644, 0.0794, 0.904], ["O", 0.4924, 0.5245, 0.64], ["Ti", 0.3771, 0.7302, 0.8706], ["O", 0.519, 0.5003, 0.9622], ["O", 0.387, 0.0837, 0.7541], ["O", 0.7742, 0.1601, 0.8492], ["O", 0.1036, 0.6479, 0.7027], ["O", 0.8241, 0.0771, 0.9137], ["O", 0.0651, 0.3799, 0.9195], ["O", 0.6733, 0.6764, 0.8026], ["O", 0.5057, 0.0158, 0.9637], ["Ti", 0.2922, 0.1315, 0.7282], ["O", 0.1663, 0.8394, 0.9634], ["O", 0.1582, 0.8443, 0.6434], ["O", 0.4162, 0.3371, 0.722], ["O", 0.815, 0.4962, 0.806], ["O", 0.8372, 0.9636, 0.8622], ["Ti", 0.6807, 0.5018, 0.9417], ["O", 0.6153, 0.6062, 0.7486], ["Ti", 0.118, 0.3125, 0.7629], ["Ti", 0.1779, 0.0181, 0.6637], ["Ti", 0.2007, 0.2199, 0.8697], ["O", 0.6696, 0.8157, 0.6426], ["O", 0.9868, 0.2277, 0.7973], ["Ti", 0.6948, 0.5549, 0.7821], ["O", 0.1649, 0.1564, 0.6917], ["O", 0.0603, 0.2532, 0.8526], ["O", 0.9528, 0.2618, 0.6887], ["O", 0.1189, 0.1467, 0.9114], ["O", 0.9259, 0.1946, 0.744], ["O", 0.0119, 0.5085, 0.9653], ["O", 0.9833, 0.4946, 0.6423], ["Tb", 0.329, 0.3322, 0.9325], ["Ti", 0.9644, 0.6163, 0.6717], ["O", 0.2368, 0.0598, 0.8643], ["Ti", 0.0379, 0.769, 0.7312], ["Ti", 0.3457, 0.2339, 0.7965], ["O", 0.3482, 0.8832, 0.8602], ["O", 0.1585, 0.3283, 0.6427]]}, "definitions": "The barrier for holes is the channel's valence edge less the insulator's, and that for electrons is the insulator's conduction edge less the channel's. By our own rule, the glass's valence edge passes over one filled level for every 20 anions, which in oxides usually puts it 0.2 to 0.7 eV under the highest, and with nitrogen can put it further. Its conduction edge passes over up to as many empty levels that are spread over fewer than ten atoms.", "run_times": ["r²SCAN and HSE06 on the channel's crystal in our DFT code (8 atoms): 8 s on 16 vCPUs (Intel Xeon).", "melt, quench and vibrations of the glass with PET-MAD, 6 runs (106 atoms): 2,047 to 2,187 s each on 4 vCPUs (AMD EPYC).", "r²SCAN relaxation of the glass in our DFT code, 6 runs (106 atoms): 229 to 1,179 s each on 16 vCPUs (AMD EPYC, Intel Xeon).", "levels of the glass in our DFT code, once with HSE06 and twice with dielectric-dependent PBE0, 6 runs (106 atoms): 291 to 486 s each on 16 vCPUs (AMD EPYC, Intel Xeon).", "melt and quench of the insulator on the channel with PET-MAD, 10 runs (283 atoms): 989 to 1,533 s each on 16 vCPUs (AMD EPYC, Intel Xeon).", "r²SCAN relaxation of the stack in our DFT code, 10 runs (379 atoms): 213 to 399 s each on 16 vCPUs (AMD EPYC, Intel Xeon)."]}